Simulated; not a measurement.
{"formula": "Ba3Rh4Ge16", "space_group": "I4/mmm", "property": "orbital make-up of the electronic states", "method": {"name": "r²SCAN, with Löwdin's projections of the states", "program": "our DFT code", "known_error": "In our tests on 61 crystals, our DFT code and VASP agreed within 0.05 eV on a centre and 1 point on a share nine times in ten, but another choice of orbitals often changes a share by 10 to 60% of itself, and typically moves a centre by 0.1 eV, or by 0.3 for an early metal's d and 0.7 for a metal's p."}, "notes": ["Our DFT code projects the states on free atoms' orbitals, made orthogonal by Löwdin's method, and our own script averages over energy, so counts and shares are approximate.", "A shell's centre is the mean energy of the middle 80% of its filled states, over all its element's atoms, and its marks are the means around their 10% and 90% points. Its count includes its share of the bonds, so a formally empty shell has one too.", "Energies are from the Fermi level, and states are counted down to −12 eV, or −17 for Ba 5p, Ge 4s and Ge 4p. A shell may have gaps between its marks, so its centre is a mean and needn't be a level. Weight in a distant band can pull a mark far out, and the centre too.", "Densities of states are of both spins, and are converged to about 5%, except beside narrow peaks and in dips. Those at the Fermi level are averaged over about 0.1 eV, so beside a steep edge they take in its tail.", "The rest of the states lies in shells that aren't named, such as most elements' outer s, or in no orbital, as between the atoms. Most metals' empty p shells aren't projected on, so their neighbours' counts and shares take in part of that weight.", "The empty d shell of Ba is projected on for the shares, and not for the counts.", "The d shell of Ba is wide enough to take in part of the neighbours' states, so its weight at the Fermi level can be too high.", "These states are calculated without spin–orbit coupling, which would split Ba 5p."], "structure": {"cell": {"a": 6.569, "c": 22.178}, "sites": [["Ba", "2a", 0, 0, 0], ["Ba", "4d", 0, 0.5, 0.25], ["Rh", "8g", 0, 0.5, 0.0887], ["Ge", "4e", 0, 0, 0.197], ["Ge", "4e", 0, 0, 0.3105], ["Ge", "8j", 0.2278, 0.5, 0], ["Ge", "16m", 0.2428, 0.2428, 0.1298]], "relaxed_in": "r²SCAN", "starting_structure": "a measured one from the Crystallography Open Database"}, "values": {"filled_shells": {"Ba 5p": {"electrons_per_atom": 6.0, "centre_eV": -13.65, "lower_mark_eV": -13.8, "upper_mark_eV": -12.3}, "Rh 4d": {"electrons_per_atom": 8.4, "centre_eV": -2.96, "lower_mark_eV": -5.1, "upper_mark_eV": -1.4}, "Ge 4s": {"electrons_per_atom": 1.5, "centre_eV": -8.37, "lower_mark_eV": -11.2, "upper_mark_eV": -2.9}, "Ge 4p": {"electrons_per_atom": 2.7, "centre_eV": -3.4, "lower_mark_eV": -8.8, "upper_mark_eV": -0.7}}, "states_at_the_fermi_level_per_eV_per_atom": 0.46, "mean_states_per_eV_per_atom_in_ranges_from_the_fermi_level": {"−1.5 to 0 eV": 0.45, "−0.3 to 0 eV": 0.38, "0 to 0.3 eV": 0.4, "0 to 1.5 eV": 0.3}, "shares_at_the_fermi_level_percent": {"Ge 4p": 62, "Rh 4d": 16, "Ge 4s": 9, "Ba 5d": 8, "the rest": 5}, "states_at_the_fermi_level_per_eV_per_atom_of_its_element": {"Ba 5d": 0.28, "Rh 4d": 0.43, "Ge 4s": 0.059, "Ge 4p": 0.42}}, "ground_state": {"method": "r²SCAN", "program": "our DFT code", "energy_above_hull_meV_per_atom": 33, "magnetic_order": "none"}, "notes_on_the_results": {"notes": ["Within 1.5 eV of the Fermi level the density of states, per eV and atom and averaged over about 0.1 eV, is highest (0.62) at −1.00 eV. Within 1.5 eV of the Fermi level it is lowest (0.19) at +1.20 eV."]}, "run_times": {"this_property": ["Our DFT code, r²SCAN single point with density of states, 2 runs (23 atoms, 6×6×6 k-mesh, 11×11×11 k-mesh for the density of states): 95 to 98 s each on 16 vCPUs (AMD EPYC).", "Of these, the runs added for the analysis of the shells (methods run: r²SCAN) used 25 vCPU-minutes.", "Of these, the runs added for the analysis of the Fermi level (methods run: r²SCAN) used 26 vCPU-minutes.", "A calculation may also rest on runs that weren't added for it."]}}